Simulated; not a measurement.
{"formula": "HfTaRu2", "space_group": "P4/mmm", "property": "optical response and colour of a metal", "method": {"name": "r²SCAN", "program": "dft", "known_error": "In our tests on 21 metals, its reflectance near 633 nm missed the measured one by 4 percentage points in the median, but by 19 to 28 in copper, TiN and AuAl₂, and in an earlier test by 38 in VN."}, "notes": ["The spectrum is that of independent particles, without local fields or spin–orbit coupling. The free electrons' damping isn't calculated, but taken as 0.1 eV. The transitions between bands are smeared by 0.1 eV, and their lifetimes, which would smooth peaks and dips, are left out.", "A reflectance is a flat surface's at normal incidence, and the colour is that of its mirror reflection in daylight. They and ε are means over polarisations. The film is free-standing and has that mean ε, and the sunlight is AM1.5G. The sphere is far smaller than the wavelength, and a value for a range is a mean over photon energy. The dip is the lowest clear local minimum from 390 to 750 nm, and its place is only rough.", "These are the figures of the magnetic order that is given, and can change much with that order. The plasma energy and colour can be far off if the moments are false.", "The lowest plasmon is taken as the first energy at which ε₁ rises through zero with an ε₂ under 2, or under 5 if that zero is sharp. The strongest peak of energy loss can lie far higher. Over 8 eV ε₁ often grazes zero, so the plasmon can be many eV wide, and another zero could have counted. Its energy hasn't been tested against measurement."], "caution": "The crystal's structure or ground state is in some doubt; see the notes after the results.", "structure": {"cell": {"a": 3.171, "c": 6.469}, "sites": [["Hf", "1a", 0, 0, 0], ["Ta", "1b", 0, 0, 0.5], ["Ru", "2h", 0.5, 0.5, 0.2574]], "relaxed_in": "r²SCAN", "starting_structure": "a calculated one from the Alexandria database"}, "values": {"unscreened_plasma_energy_of_free_electrons_eV": 5.02, "polarisation_of_plasmon_and_onset": "none, as they are those of the mean ε", "lowest_plasmon_eV": 15.85, "interband_onset_eV": null, "reflectance_percent": {"450 nm": 52, "550 nm": 49, "633 nm": 43, "650 nm": 43}, "permittivity_at_633_nm": {"ε1": 13, "ε2": 14}, "dip_in_reflectance": {"wavelength_nm": 690, "reflectance_percent": 42}, "interband_ε2": {"0.5 eV": 56, "0.75 eV": 38, "1 eV": 23, "1.25 eV": 18, "1.5 eV": 15, "2 eV": 15, "3 eV": 22, "5 eV": 16}, "colour_CIELAB": {"L*": 75, "a*": -4, "b*": -4, "C*": 5}, "sunlight_absorbed_by_an_opaque_piece_percent": 46, "daylight_through_a_10_nm_film_percent": 21, "width_of_hyperbolic_range_eV": 0.0, "absorption_of_a_small_sphere_in_water_um2_per_um3": {"400 to 700 nm": 8.3, "700 to 1350 nm": 6.9}, "mean_interband_ε2_from_800_to_2500_nm": 28}, "ground_state": {"method": "r²SCAN", "program": "dft", "energy_above_hull_meV_per_atom": 49, "magnetic_order": "ferromagnetic", "kind_of_order_is_decided_in_this_method": false}, "notes_on_the_results": {"notes": ["The mean ε₁ first rises through zero at 1.40 eV, but with an ε₂ of 16 that is too damped to count as a plasmon. The lowest zero that is sharp, or has little loss, is the plasmon at 15.85 eV.", "Up to 8 eV, the mean ε₂ of the transitions between bands has a local peak of 24 at 2.6 eV. It is already over 1 at 0.3 eV, the lowest energy that is looked at, so no onset is given. A clear window, in which it stays under 1 just above the plasmon, is looked for only where the plasmon lies under 5 eV.", "At 633 nm, depending on the polarisation, it reflects 45% across c and 40% along c, a contrast of 5 points.", "Between 0.5 and 5 eV, a small sphere of it in water absorbs with its most prominent peak at 1.52 eV, where its cross-section for each volume is 9.0 μm² per μm³ and ε is 0.06 + 15i for the polarisation that absorbs most. By 5 eV that cross-section has risen further, to 34. The sphere's plasmon needs ε₁ near −3.5 and a small ε₂.", "From 3.98 eV to 4.15 eV, ε₁ is negative for one polarisation and positive for another, and that is the widest of several such stretches. But to count as hyperbolic it has to be larger in size than ε₂ in both, and no such range is 0.05 eV wide. Within that stretch it comes nearest at 4.03 eV, where ε is −0.49 + 21i across c and 0.45 + 20i along c.", "The remaining notes are on the crystal's structure and ground state.", "The magnetic order is undecided, since the lowest states are too close to rank with confidence. DFT often gives a metal weak moments that the real one lacks, so this one's may not be real."]}, "run_times": {"this_property": ["r²SCAN single point with independent-particle optics (4 atoms, 3,150 k-points, 1,575-point k-mesh for the optics, 79 bands, k·p interpolation between the k-points, spin-polarised): 3.1 min on 4 vCPUs (Intel Xeon)."]}}